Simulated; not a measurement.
{"material": "amorphous SiO₂/largely crystalline HfO₂ with an oxide layer of 75% Dy and 25% Sc", "family": "dipole layers between amorphous silica and largely crystalline hafnia", "design": {"dopant": "Sc", "codopant": "Dy", "share": 75}, "added_cations_1e14_per_cm2": {"Dy": 5.44, "Sc": 1.81}, "method": "Learned potentials made this structure. NEP89 quenched the two films, and PET-MAD relaxed them, and then, with every mass set to 25 u, melted the middle of the stack at 5000 K, held it at 3200 K for 4.5 ps, cooled it to 1400 K in 9 ps and then to 100 K, and relaxed it. r²SCAN in our DFT code at 500 eV (PAW, Γ point, dipole correction) then relaxed it for up to 12 steps, towards 0.12 eV/Å. Atoms tagged 0 stayed where the potentials put them, and those tagged 2 moved as one body. The undoped stacks' and crystalline oxides' values were calculated beforehand in our DFT code, with the same PAW files. A threshold shift is the vacuum step of a blank, which is the same stack with a layer of HfO₂, less this stack's. The learned potential is poor for open 4f shells, so it melted Y in place of Dy, and only the DFT relaxation tells the two apart. There Dy is trivalent, with its 4f electrons held in the core, so their levels are left out of the gap.", "check_against_measurements": "This method missed its check: for six elements, differences between mean shifts were 0.32 V off, where 0.25 was allowed and predicting no change gives 0.44. That supports a large change's direction, and not its size. The other quantities are unchecked. Measured with Dy alone, in other stacks: about −0.25 V from a 1 nm cap, of which an unknown share reached the interface (Van Elshocht et al., Journal of Vacuum Science and Technology B 27, 209, 2009). Measured with Sc alone, in other stacks: −0.05 V for a whole film of its oxide, with fixed charge taken out (Adachi et al., ECS Transactions 11(4), 157, 2007).", "limits": "There is no silicon channel, gate metal or fixed charge, and the layer was put at the interface by hand. The potentials have no explicit long-range electrostatics. PET-MAD's energies favour large dipoles more than r²SCAN's do, so it probably exaggerates differences between layers. The slab's free faces can set its gap. The melt's height is fixed by an assumed volume for each oxide, which the added thickness mostly repeats.", "note": "This is one small glass. Its step scatters from glass to glass by 0.6 to 1.2 V, depending on the layer, so only the mean of many is a prediction. A state's shares are as our DFT code divides it among the atoms, and another division would give other shares.", "caution": "Some of these results are doubtful; see the notes after them.", "zero_of_the_shifts": "The blank only adds HfO₂ to HfO₂, which should shift nothing, yet its vacuum step lies 0.26 ± 0.05 V from that of the stack with no layer, for an unknown cause. So the zero of these shifts is unsure by about that much, and those from the blank were mostly more negative than the measured ones.", "threshold_shift_of_all_cells_V": {"mean": -0.432, "standard_error": 0.078, "cells": 127, "mean_from_the_stack_with_no_layer": -0.169}, "r2SCAN": {"vacuum_step_hafnia_less_silica_eV": 0.281, "slab_gap_eV": 3.827, "highest_filled_state_shares": {"O": 0.95, "Si": 0.0, "Hf": 0.04, "Sc": 0.0, "Dy": 0.0}, "lowest_empty_state_shares": {"O": 0.67, "Si": 0.27, "Hf": 0.01, "Sc": 0.01, "Dy": 0.04}, "threshold_shift_V": -2.135, "largest_force_left_eV_per_angstrom": 0.119, "dopants": {"Dy": {"effective_coordination_number": 5.07, "oxygen_bond_angstrom": 2.263, "share_of_its_oxygens_on_Si": 0.37, "share_of_its_oxygens_on_Hf": 0.74}, "Sc": {"effective_coordination_number": 4.56, "oxygen_bond_angstrom": 2.033, "share_of_its_oxygens_on_Si": 0.2, "share_of_its_oxygens_on_Hf": 0.8}}, "Si_O_Si_bridges": 43, "oxygens_on_one_Si": 10, "O_O_bonds": 0}, "structure_from_the_learned_potentials": {"cell_angstrom": [10.5, 10.5, 29.0], "elements": "O O O O O O O O O O Si O O Si O Si O Si Si Si O O Si O Si Si O O O O O O O O O Si Si Si Si O O O O Si Si Si Si O O O O O O Si O Si Si Si O Si Si O O O Si O O O O O O O Hf O O Hf O O O Hf Hf O Hf O Hf Hf Hf Hf O Hf O O Hf O O O Hf Hf Hf O O O O O O O O O O O O Hf Hf O Hf Hf O O O Hf O O Hf O O O O O Hf O O O O O O Hf O O Hf O O O O Hf Sc Dy O O Dy O Sc O O O Dy Dy Dy O O O O O Dy O", "tags": "00000010100110011001011100111000000101111111001101010010101110101011111111121122221111221121212211222221111222121122121111112121212212212211222211111111111111111111", "positions_angstrom": [[5.554, 1.892, 6.18], [6.562, 4.452, 5.672], [10.26, 9.547, 7.617], [0.335, 1.472, 8.736], [4.855, 10.169, 7.544], [3.696, 0.195, 5.204], [7.749, 6.662, 11.732], [0.95, 10.071, 5.29], [4.101, 10.154, 10.581], [6.982, 8.707, 7.645], [5.445, 3.518, 6.474], [3.533, 7.79, 15.365], [4.755, 1.634, 12.225], [2.313, 3.588, 6.108], [0.058, 5.784, 7.883], [3.621, 6.777, 9.416], [2.155, 9.092, 12.151], [0.138, 5.9, 6.268], [1.889, 1.726, 8.34], [3.644, 8.892, 11.573], [4.656, 7.613, 8.449], [2.061, 7.048, 8.989], [2.139, 7.154, 15.893], [8.007, 3.806, 9.642], [2.177, 0.62, 5.664], [10.296, 10.442, 8.946], [7.03, 4.114, 12.097], [1.278, 6.26, 14.828], [9.545, 4.724, 11.653], [8.821, 9.131, 5.586], [3.919, 3.954, 6.016], [5.776, 3.847, 8.064], [0.394, 7.495, 5.918], [2.238, 0.575, 7.272], [6.264, 9.827, 5.404], [5.252, 0.172, 11.698], [7.304, 8.705, 6.032], [3.262, 2.281, 12.467], [0.718, 6.16, 9.294], [10.093, 7.161, 12.831], [8.704, 0.052, 9.381], [6.17, 5.571, 10.072], [3.776, 7.426, 10.911], [2.708, 3.951, 10.069], [7.601, 5.665, 6.114], [6.919, 4.729, 8.868], [7.7, 9.849, 10.444], [4.836, 9.338, 12.658], [7.612, 5.646, 7.736], [3.684, 5.118, 9.456], [9.173, 5.46, 5.667], [2.127, 1.2, 12.075], [2.057, 3.175, 7.655], [10.387, 9.056, 6.074], [0.72, 10.04, 10.251], [5.102, 0.3, 6.06], [6.506, 5.637, 11.699], [5.566, 8.991, 8.41], [1.268, 4.802, 10.126], [1.161, 10.372, 11.821], [8.418, 3.662, 11.241], [7.103, 7.134, 5.577], [5.448, 6.107, 12.792], [1.957, 2.213, 5.241], [9.182, 7.338, 11.501], [1.336, 4.87, 5.758], [6.329, 9.159, 9.842], [10.465, 0.035, 12.854], [2.987, 3.733, 11.688], [10.157, 6.947, 10.219], [2.745, 2.335, 9.652], [8.682, 8.872, 11.263], [8.422, 2.646, 17.959], [8.594, 4.631, 18.392], [8.298, 6.995, 20.172], [1.31, 7.174, 22.264], [10.08, 6.88, 17.888], [10.336, 1.65, 18.027], [8.309, 5.808, 23.74], [10.06, 4.509, 23.369], [4.812, 1.925, 22.267], [4.812, 5.805, 23.736], [9.855, 5.819, 19.522], [8.124, 9.679, 19.902], [1.594, 2.925, 18.491], [7.183, 0.128, 15.769], [6.558, 9.758, 23.366], [6.562, 4.512, 23.367], [5.297, 1.462, 16.247], [6.708, 0.649, 19.627], [6.558, 8.285, 21.974], [1.423, 1.624, 20.128], [1.309, 1.923, 22.268], [3.472, 3.854, 18.723], [1.308, 8.614, 23.789], [8.308, 0.556, 23.744], [6.582, 7.935, 19.476], [9.901, 0.211, 19.704], [10.058, 9.759, 23.367], [3.061, 3.034, 21.983], [10.06, 3.035, 21.981], [8.307, 8.614, 23.786], [4.813, 3.365, 23.793], [7.828, 0.682, 17.552], [1.223, 6.961, 20.053], [4.841, 7.142, 20.13], [5.679, 5.092, 15.719], [4.806, 0.556, 23.739], [10.06, 8.285, 21.977], [3.06, 8.286, 21.977], [4.715, 1.368, 20.056], [8.309, 7.173, 22.262], [2.888, 0.148, 19.72], [7.382, 1.418, 14.269], [4.809, 7.173, 22.262], [3.061, 4.509, 23.369], [10.163, 9.574, 18.021], [1.31, 5.804, 23.737], [1.939, 0.509, 15.623], [7.388, 5.45, 16.779], [7.643, 3.429, 16.254], [3.011, 1.271, 18.024], [0.068, 0.027, 16.328], [7.918, 6.612, 15.291], [8.31, 3.366, 23.794], [6.549, 6.872, 17.845], [10.057, 5.756, 21.781], [0.472, 3.226, 13.526], [8.31, 1.922, 22.269], [5.696, 9.646, 18.792], [1.309, 3.363, 23.796], [3.052, 0.507, 21.782], [0.862, 4.441, 19.426], [3.06, 5.758, 21.783], [10.055, 0.507, 21.784], [1.099, 8.19, 18.421], [4.809, 8.613, 23.79], [6.557, 0.507, 21.783], [1.511, 2.439, 15.034], [8.53, 1.786, 20.054], [1.307, 0.554, 23.741], [6.561, 5.757, 21.779], [6.562, 3.036, 21.98], [3.058, 9.76, 23.367], [9.337, 1.588, 13.417], [3.846, 10.011, 16.443], [1.142, 9.602, 20.012], [1.571, 3.515, 16.586], [5.555, 7.126, 14.709], [2.336, 6.649, 17.441], [4.681, 2.427, 18.177], [1.077, 8.48, 16.135], [8.847, 2.196, 11.645], [8.998, 9.626, 15.362], [9.805, 7.561, 14.987], [5.923, 3.038, 14.796], [3.109, 5.84, 19.476], [3.344, 2.707, 14.031], [2.939, 9.182, 18.255], [6.552, 2.57, 18.708], [6.842, 0.33, 11.461], [10.075, 1.69, 15.368], [0.788, 5.126, 12.692], [5.832, 9.236, 15.56]]}, "structure_after_r2SCAN": {"cell_angstrom": [10.5, 10.5, 29.0], "elements": "O O O O O O O O O O Si O O Si O Si O Si Si Si O O Si O Si Si O O O O O O O O O Si Si Si Si O O O O Si Si Si Si O O O O O O Si O Si Si Si O Si Si O O O Si O O O O O O O Hf O O Hf O O O Hf Hf O Hf O Hf Hf Hf Hf O Hf O O Hf O O O Hf Hf Hf O O O O O O O O O O O O Hf Hf O Hf Hf O O O Hf O O Hf O O O O O Hf O O O O O O Hf O O Hf O O O O Hf Sc Dy O O Dy O Sc O O O Dy Dy Dy O O O O O Dy O", "tags": "00000010100110011001011100111000000101111111001101010010101110101011111111121122221111221121212211222221111222121122121111112121212212212211222211111111111111111111", "positions_angstrom": [[5.554, 1.892, 6.18], [6.562, 4.452, 5.672], [10.26, 9.547, 7.617], [0.335, 1.472, 8.736], [4.855, 10.169, 7.544], [3.696, 0.195, 5.204], [7.744, 6.548, 11.805], [0.95, 10.071, 5.29], [4.133, 10.097, 10.475], [6.982, 8.707, 7.645], [5.445, 3.518, 6.474], [3.522, 7.263, 15.07], [4.772, 1.644, 12.086], [2.313, 3.588, 6.108], [0.058, 5.784, 7.883], [3.641, 6.764, 9.426], [2.188, 9.016, 12.079], [0.138, 5.9, 6.268], [1.889, 1.726, 8.34], [3.689, 8.867, 11.532], [4.656, 7.613, 8.449], [2.068, 7.028, 9.032], [2.162, 6.612, 15.633], [8.002, 3.732, 9.529], [2.177, 0.62, 5.664], [10.296, 10.442, 8.946], [7.054, 3.952, 11.98], [1.254, 5.701, 14.646], [9.539, 4.592, 11.509], [8.821, 9.131, 5.586], [3.919, 3.954, 6.016], [5.776, 3.847, 8.064], [0.394, 7.495, 5.918], [2.238, 0.575, 7.272], [6.264, 9.827, 5.404], [5.267, 0.161, 11.591], [7.304, 8.705, 6.032], [3.242, 2.189, 12.368], [0.715, 6.141, 9.307], [10.097, 6.937, 12.862], [8.721, -0.028, 9.392], [6.199, 5.55, 10.071], [3.857, 7.39, 10.915], [2.725, 3.935, 10.038], [7.601, 5.665, 6.114], [6.919, 4.729, 8.868], [7.718, 9.747, 10.437], [4.822, 9.417, 12.62], [7.612, 5.646, 7.736], [3.709, 5.102, 9.459], [9.173, 5.46, 5.667], [2.134, 1.106, 11.946], [2.057, 3.175, 7.655], [10.387, 9.056, 6.074], [0.77, 9.967, 10.168], [5.102, 0.3, 6.06], [6.533, 5.493, 11.698], [5.566, 8.991, 8.41], [1.281, 4.755, 10.075], [1.183, 10.267, 11.737], [8.427, 3.524, 11.11], [7.103, 7.134, 5.577], [5.411, 5.855, 12.756], [1.957, 2.213, 5.241], [9.182, 7.221, 11.563], [1.336, 4.87, 5.758], [6.357, 9.042, 9.837], [10.482, -0.089, 12.748], [2.936, 3.672, 11.669], [10.142, 6.897, 10.236], [2.787, 2.317, 9.621], [8.656, 8.763, 11.299], [8.458, 1.963, 17.64], [8.643, 3.942, 18.104], [8.302, 6.307, 19.817], [1.312, 6.475, 21.936], [10.099, 6.238, 17.49], [10.363, 0.969, 17.748], [8.311, 5.109, 23.412], [10.062, 3.81, 23.04], [4.814, 1.226, 21.939], [4.814, 5.106, 23.408], [9.889, 5.186, 19.187], [8.122, 9.002, 19.573], [1.608, 2.288, 18.23], [7.153, -0.464, 15.463], [6.56, 9.058, 23.038], [6.564, 3.813, 23.039], [5.254, 0.842, 15.948], [6.708, -0.007, 19.314], [6.56, 7.586, 21.646], [1.445, 0.961, 19.818], [1.311, 1.224, 21.94], [3.468, 3.221, 18.397], [1.31, 7.915, 23.461], [8.31, -0.143, 23.415], [6.573, 7.281, 19.164], [9.896, -0.476, 19.394], [10.06, 9.06, 23.039], [3.063, 2.335, 21.654], [10.062, 2.336, 21.652], [8.309, 7.915, 23.458], [4.815, 2.666, 23.465], [7.813, 0.022, 17.25], [1.207, 6.32, 19.713], [4.848, 6.452, 19.799], [5.584, 4.381, 15.639], [4.808, -0.144, 23.41], [10.062, 7.586, 21.649], [3.062, 7.587, 21.648], [4.714, 0.741, 19.733], [8.311, 6.474, 21.933], [2.923, -0.484, 19.393], [7.306, 0.874, 13.981], [4.811, 6.474, 21.934], [3.063, 3.81, 23.041], [10.155, 8.921, 17.689], [1.312, 5.105, 23.409], [1.863, 0.029, 15.294], [7.347, 4.714, 16.6], [7.62, 2.75, 15.962], [3.021, 0.659, 17.695], [0.03, -0.518, 16.035], [7.887, 5.822, 15.098], [8.313, 2.667, 23.465], [6.508, 6.299, 17.472], [10.059, 5.057, 21.453], [0.324, 2.931, 13.408], [8.312, 1.223, 21.94], [5.659, 8.994, 18.553], [1.311, 2.664, 23.468], [3.054, -0.192, 21.454], [0.889, 3.801, 19.174], [3.062, 5.059, 21.454], [10.057, -0.192, 21.455], [1.135, 7.595, 18.114], [4.811, 7.914, 23.462], [6.559, -0.192, 21.454], [1.383, 1.981, 14.8], [8.545, 1.105, 19.721], [1.309, -0.145, 23.413], [6.563, 5.058, 21.451], [6.564, 2.337, 21.651], [3.06, 9.061, 23.039], [9.221, 1.362, 13.253], [3.76, 9.481, 16.081], [1.165, 8.954, 19.69], [1.415, 2.985, 16.377], [5.574, 6.502, 14.796], [2.386, 6.066, 17.155], [4.697, 1.81, 17.876], [1.145, 7.951, 15.883], [8.852, 2.048, 11.469], [8.96, 9.014, 15.124], [9.732, 6.908, 15.094], [5.824, 2.447, 14.568], [3.104, 5.188, 19.173], [3.281, 2.446, 13.957], [2.954, 8.589, 17.914], [6.578, 1.928, 18.396], [6.841, 0.319, 11.328], [9.958, 1.2, 15.196], [0.773, 4.851, 12.608], [5.818, 8.639, 15.369]]}, "notes_on_the_results": {"known_limit": "Where our DFT code holds a lanthanide's 4f shell in the core, it uses pslibrary's PAW files with an added f projector. That projector was set by agreement with VASP, so a repeat in VASP isn't wholly independent. "}, "run_times": ["melt and quench of 2 cells with the learned potential PET-MAD, 64 runs (164 atoms): 2,870 to 5,125 s each on 4 vCPUs (AMD EPYC).", "r²SCAN relaxation in our DFT code, 128 runs (164 atoms): 122 to 1,159 s each on 16 vCPUs (AMD EPYC, Intel Xeon).", "HSE06 single point in our DFT code, 4 runs (164 atoms): 461 to 818 s each on 16 vCPUs (AMD EPYC, Intel Xeon)."]}